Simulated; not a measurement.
{"formula": "Rb2AgGdCl6", "space_group": "Fm-3m", "property": "Mössbauer parameters", "of": {"nucleus": "155Gd"}, "method": {"name": "r²SCAN+rVV10", "program": "dft", "known_error": "In our tests its isomer shifts missed 17 measured ones by 0.02 mm/s on average, of a range of 0.7."}, "notes": ["The parameters are for atoms at rest. Velocities are for the γ ray of 86.5 keV.", "The isomer shift is against a source in SmPd₃, from the density at the nucleus by a straight line that is fitted to the measured shifts of 17 sites. Thirteen of those sites are in closely related silicides, and none is in an oxide.", "The remaining notes are on the crystal's structure and ground state.", "The gap of a halide in r²SCAN+rVV10 is typically 25 to 35% too narrow, by our tests.", "r²SCAN+rVV10 can choose the wrong magnetic order, or give one to a crystal that really has none."], "caution": "The crystal's structure or ground state is in some doubt; see the notes after the results.", "values": {"sites": {"Gd": {"isomer_shift_mm_per_s": 0.5, "quadrupole_coupling_mm_per_s": 0}}}, "structure": {"cell": {"a": 10.606}, "sites": [["Rb", "8c", 0.25, 0.25, 0.25], ["Ag", "4a", 0, 0, 0], ["Gd", "4b", 0.5, 0.5, 0.5], ["Cl", "24e", 0.2515, 0, 0]], "relaxed_in": "r²SCAN+rVV10", "starting_structure": "a calculated one from the Materials Project"}, "ground_state": {"method": "r²SCAN+rVV10", "program": "dft", "energy_above_hull_meV_per_atom": 42, "magnetic_order": "ferromagnetic", "kind_of_order_is_decided_in_this_method": false}, "notes_on_the_results": {"notes": ["No hyperfine field is given, since in our tests at Eu and Gd its contact part was 3 to 8 times the whole measured field.", "The remaining notes are on the crystal's structure and ground state.", "The magnetic order is undecided, since the lowest states are too close to rank with confidence. The spins lie 7.5 Å or more apart and hardly couple, so they would be paramagnetic at all but the lowest temperatures."]}, "run_times": {"this_property": ["r²SCAN+rVV10 single point with electric field gradients (10 atoms, 128 k-points, spin-polarised): 52 s on 4 vCPUs (Intel Xeon)."]}}